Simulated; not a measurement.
{"formula": "Hf2TiRu", "space_group": "P4/mmm", "property": "Mössbauer parameters", "of": {"nucleus": "99Ru"}, "method": {"name": "r²SCAN", "program": "dft", "known_error": "In our tests its isomer shifts missed 11 measured ones by 0.06 mm/s on average, of a range of 1.9."}, "notes": ["The parameters are for atoms at rest. Velocities are for the γ ray of 89.4 keV. The coupling is eQVzz, for the excited level's tabulated quadrupole moment Q of +231 mb (Stone, IAEA, INDC(NDS)-0833, 2021).", "The hyperfine field rests on the calculated magnetic order, leaves out its orbital and dipolar parts, which can be as large, and isn't given as a value. In our tests on two oxides, with parallel spins, it was 0.9 and 2.9 times the measured one.", "The isomer shift is against Ru metal, from the density at the nucleus by a straight line that is fitted to the measured shifts of 11 sites. Four of those are complex ions, which we calculated in salts of our own choice. We haven't compared this nucleus's calculated couplings with measured ones.", "Spin–orbit coupling is left out, which can move the gradients at and beside Hf. In our tests it moved some heavy elements' by next to nothing, and Bi's in Bi₂Se₃ by over half.", "The gradients are those of the magnetic state, whose order, uneven filling of the orbitals or slight distortion can give a site a gradient or an asymmetry that the structure's symmetry forbids.", "The remaining notes are on the crystal's structure and ground state.", "r²SCAN can give a metal moments that are too large, or that the real one lacks, and can choose the wrong order."], "values": {"sites": {"Ru": {"isomer_shift_mm_per_s": -0.07, "quadrupole_coupling_mm_per_s": -0.33, "Vzz_1e21_V_per_m2": -4.2, "asymmetry": 0, "Vzz_axis": "along c", "contact_hyperfine_field_T": null}}}, "structure": {"cell": {"a": 3.257, "c": 6.954}, "sites": [["Hf", "2g", 0, 0, 0.2695], ["Ti", "1c", 0.5, 0.5, 0], ["Ru", "1d", 0.5, 0.5, 0.5]], "relaxed_in": "r²SCAN", "starting_structure": "a calculated one from the Alexandria database"}, "ground_state": {"method": "r²SCAN", "program": "dft", "energy_above_hull_meV_per_atom": 57, "magnetic_order": "antiferromagnetic"}, "notes_on_the_results": {"notes": ["At Ru the calculation gives a contact hyperfine field of zero.", "By Löwdin's projections, Ru's d orbitals hold 7.42 electrons, and dxy + dx²−y² − (dxz + dyz)/2 − dz² is 0.00, with z along the axis of Vzz. These counts move charge from anions to cations, so they compare only between sites with like neighbours, and to about 0.03 electron. A positive imbalance makes Vzz more positive, but uneven p orbitals, which aren't counted, often outweigh it."]}, "run_times": {"this_property": ["r²SCAN single point with electric field gradients, 2 runs (8 atoms, spin-polarised): 38 s (1,200 k-points) and 47 s (2,700 k-points) on 16 vCPUs.", "r²SCAN single point (8 atoms, 800 k-points, spin-polarised): 20 s on 16 vCPUs (AMD EPYC).", "Together these used 28 vCPU-minutes."]}}